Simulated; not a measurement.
{"formula": "K2Pb(BO3)2", "space_group": "R-3m", "property": "spin–orbit splittings at the band edges", "method": {"name": "r²SCAN with spin–orbit coupling", "program": "dft", "known_error": "In our tests on 11 semiconductors with no atom heavier than tellurium, r²SCAN's split-off energies were typically 5% under the measured ones (in Carrier and Wei, arXiv:cond-mat/0403409), while its gaps are usually too narrow, and its spin splittings have had only one test against measurement (Sakano et al., arXiv:1205.3005)."}, "notes": ["The bands, and so the gap, were made self-consistent with spin–orbit coupling, with no atom moved.", "The crystal has an inversion, which with time reversal keeps every level twofold, so no band's spins are split."], "values": {"r²SCAN_gap_without_the_coupling_eV": 0.93, "r²SCAN_gap_with_the_coupling_eV": 0.96, "valence_top_at": "Γ", "conduction_bottom_at": "Γ", "valence_spin_splitting_meV": 0, "valence_spin_splitting_coefficient_α_eV_Å": 0, "conduction_spin_splitting_meV": 0, "conduction_spin_splitting_coefficient_α_eV_Å": 0}, "structure": {"cell": {"a": 5.296, "c": 17.942}, "sites": [["K", "6c", 0, 0, 0.2064], ["Pb", "3a", 0, 0, 0], ["B", "6c", 0, 0, 0.4039], ["O", "18h", 0.1502, 0.8498, 0.5918]], "relaxed_in": "r²SCAN", "starting_structure": "a calculated one, made by putting other elements into a structure from the Materials Project or the Crystallography Open Database and relaxing it with the learned potential PET-OMat"}, "ground_state": {"method": "r²SCAN", "program": "dft", "energy_above_hull_meV_per_atom": 35, "magnetic_order": "none"}, "notes_on_the_results": {"notes": ["Without the coupling, neither edge is a threefold level that lies clear of the other bands, so no split-off energy is given.", "The remaining notes are on the crystal's structure and ground state.", "At its size, the gap in r²SCAN is typically 20 to 40% too narrow, by our tests, and can be under half the real one."]}, "run_times": {"this_property": ["r²SCAN+SOC single point with band energies (11 atoms, 100 k-points, with a search for the band edges over many further k-points): 12 s on 16 vCPUs (Intel Xeon)."]}}